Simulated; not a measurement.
{"formula": "Ca2Al2Hf2O9", "space_group": "Pbcn", "property": "point defect", "of": {"defect": "O vacancy", "site": ["O", "8d", 0.0125, 0.2318, 0.9266]}, "method": {"name": "r²SCAN supercell at one k-point, searched from several starting structures in PBEsol, corrected for its size, and set against HSE06's band edges", "program": "VASP 6.6.1, with our DFT code for the band edges and the permittivity, and pydefect 0.10.1 for the correction", "known_error": "Seven anion vacancies' levels were 0.6 eV from measured ones on average; formation energies were 0.5 eV off for Schottky and Frenkel pairs, nearly all in halides, and a like calculation of neutral oxygen vacancies was 0.8 eV off."}, "notes": ["The remaining notes are on the crystal's structure and ground state.", "The gap in r²SCAN is typically 20 to 30% too narrow, by our tests."], "caution": "Some of these results are doubtful; see the notes after them.", "values": {"host_band_gap_eV": 6.84, "stable_charges": [2, 0, -1, -2], "further_charges_may_be_stable": true, "transition_levels": [{"charges": "+2/0", "above_valence_band_eV": 3.89, "below_conduction_band_eV": 2.96}, {"charges": "0/-1", "above_valence_band_eV": 6.14, "below_conduction_band_eV": 0.7}, {"charges": "-1/-2", "above_valence_band_eV": 6.25, "below_conduction_band_eV": 0.59}], "formation_energy_with_fermi_level_at_valence_band_top_eV": {"+2": -6.48, "+1": -2.49, "0": 1.29, "-1": 7.43, "-2": 13.68}, "formation_energy_with_fermi_level_in_mid_gap_eV": 0.36, "growth_for_these_energies": {"favours_the_defect": "most", "chemical_potentials_from_elements_at_0_K_eV": {"O": -5.38}, "in_equilibrium_with": ["solid CaHfO₃ from the Materials Project", "solid HfAl₂ from the Materials Project", "solid CaAl₂O₄ from the Materials Project"]}, "opposite_growth": {"chemical_potentials_from_elements_at_0_K_eV": {"O": -1.1}, "in_equilibrium_with": ["O₂ gas at 1000 K and 1 bar"], "adds_to_formation_energy_eV": 4.27}, "unpaired_electrons": {"+2": 0, "0": 0, "-1": 1, "-2": 0}, "capture_of_a_carrier": {"charge_before": 0, "captures": "hole", "zero_phonon_line_eV": 3.78, "relaxation_energy_eV": 1.23, "mean_phonon_energy_meV": 64, "huang_rhys_factor": 19.4, "classical_barrier_to_nonradiative_capture_eV": 1.32, "emission_peak_if_radiative_eV": 2.55, "emission_width_at_300_K_eV": 0.72}}, "structure": {"cell": {"a": 9.074, "b": 5.53, "c": 14.904}, "sites": [["Ca", "8d", 0.0643, 0.1392, 0.1442], ["Al", "8d", 0.1586, 0.3073, 0.528], ["Hf", "8d", 0.1537, 0.3587, 0.8326], ["O", "4c", 0, 0.4816, 0.25], ["O", "8d", 0.0125, 0.2318, 0.9266], ["O", "8d", 0.1636, 0.3108, 0.4095], ["O", "8d", 0.1645, 0.0309, 0.7724], ["O", "8d", 0.2279, 0.4227, 0.0723]], "relaxed_in": "r²SCAN", "starting_structure": "a guess, made by putting other elements into another crystal's structure, and relaxing or resizing it with learned potentials"}, "ground_state": {"method": "r²SCAN", "program": "our DFT code", "energy_above_hull_meV_per_atom": 0, "magnetic_order": "none"}, "notes_on_the_results": {"notes": ["Charges from +2 to −4 were calculated, in a supercell of 120 atoms whose images lie 10.6 Å apart. There, at one mean-value k-point, away from Γ, VASP relaxed 22 defect structures with PBEsol, and then, with r²SCAN, the best at each charge that the defect held. A relaxation stops, often at its first step in the second functional, once it is predicted to gain under 4 meV more in the first or 8 meV in the second, and that gain is counted. One that runs out of steps may have up to 50 meV left. The size correction (after Kumagai and Oba) uses a static permittivity of 10.1 to 13.8 by axis. Of three sites it is on the one that is lowest at a charge of +2, by 0.13 and 0.73 eV in PBEsol. Its other charges were started only there, and on another site its levels may differ. Of the five sites that O has, only three were calculated.", "Aligned by the mean electrostatic potential, HSE06's valence-band top lies 0.75 eV below r²SCAN's, and its conduction-band bottom 0.37 eV above r²SCAN's, whose gap is 5.72 eV with the supercell's settings. These values leave out spin–orbit coupling, which hardly changes the ground state's gap. Unless it is said below, a deep level stays put while those edges move, so its depth changes by that edge's shift.", "The level (+2/0) takes more than one electron at once (negative U), and there the charge +1 lies 0.10 eV higher.", "At a charge of +2, one Al atom nearby moves 1.1 Å away from the site, and then has 4 O at 1.73 to 1.89 Å. At a charge of 0, its nearest Al (at first 1.74 Å away) moves about 0.25 Å inwards, and its nearest Hf (at first 2.02 Å away) moves about 0.05 Å outwards. At a charge of −1, with one unpaired electron and 52% of the atoms' spin on one Hf, its nearest Al (at first 1.74 Å away) moves about 0.25 Å inwards, and its nearest Hf (at first 2.02 Å away) moves about 0.1 Å inwards. At a charge of −2, its nearest Al (at first 1.74 Å away) moves about 0.3 Å inwards, and its nearest Hf (at first 2.02 Å away) moves about 0.1 Å inwards. At a charge of −3, with one unpaired electron and 59% of the atoms' spin on one Hf, its nearest Al (at first 1.74 Å away) moves about 0.35 Å inwards, and its nearest Hf (at first 2.02 Å away) moves about 0.25 Å inwards.", "At a charge of 0 the defect can capture a hole from the valence-band top, which frees 3.78 eV. The atoms then move, by 2.9 amu^½ Å in mass-weighted distance, and give 1.23 eV to phonons, so the emission peaks at 2.55 eV. Of that relaxation, 0.34 eV is the correction for the cell's size, mostly for the ions' polarisation beyond it. The motion and its forces are only those within the cell. By the forces that set off that motion, the phonons' mean energy is 64 meV, and so the Huang–Rhys factor is 19. That makes the band 0.66 eV wide at half its height in the cold, and 0.72 eV at 300 K. The two states' parabolas cross 1.3 eV up, which is the classical barrier to capture without light. Any error in HSE06's gap passes into these energies. This capture is at the level (+1/0), 3.78 eV above the valence-band top and 3.06 eV below the conduction-band bottom. That isn't among the levels above, since the state at a charge of +1 misses being stable by 0.10 eV where it comes nearest. In that state, with one unpaired electron and 55% of the atoms' spin on one Al, one Hf and one O, its nearest Al (at first 1.74 Å away) moves about 0.05 Å outwards, and its nearest Hf (at first 2.02 Å away) moves about 0.15 Å outwards. Stiff modes rule the phonons' mean energy, so the Huang–Rhys factor is a lower bound. The hole is taken from its band's edge, though by this method it first traps itself in this crystal, by 0.85 eV, which would lower the zero-phonon line by as much. In our tests in GaN, this method's emission peaks were 0.15 to 0.9 eV too low.", "At a charge of −3 the defect has more electrons than its kind usually holds. The extra electrons may be trapped on the host's atoms beside it, and no run shows whether they would be lower if trapped far away.", "A charge more negative than −2 would be unusual for this defect, and isn't counted. Whether a charge more negative than −2 is stable isn't known, since that turns on an energy that this method can't give.", "These numbers aren't settled, and are only for information. With the Fermi level at the valence-band top, the formation energy came out at 20.27 eV at a charge of −3 and 27.38 eV at −4. Counted from the valence-band top, the runs put the level (−2/−3) at 6.59 eV.", "O₂ is taken as no richer than at 1000 K and 1 bar, and all else is at 0 K. With the Fermi level less than 3.24 eV above the valence-band top its energy is below zero, so it would form until it had pushed the Fermi level back.", "By this method, the last electron at a charge of −1 and −2 is bound hardly more deeply, if at all, than one that traps itself in the perfect crystal, which gains 0.68 eV with its self-interaction avoided. So it may belong or pass to the host, and those charges may not be stable. The charge −1 is stable by only 0.06 eV, which is within this method's error, so it may not be stable at all. Only the nearest neighbours are listed, so longer bonds may be left out. HSE06 often makes so wide a gap too narrow, by a few tenths of an eV or, in the widest, by over 2 eV, so levels may lie further from one edge or both than is given, and one just inside the true gap may be missed. The edges' error also passes into the formation energies of charged states, and of those with a shallow or localised carrier."]}, "run_times": {"this_property": ["Our DFT code, HSE06 single point with band energies (60 atoms, 8 k-points, bands at 2 k-points): 2.5 min on 32 vCPUs (AMD EPYC).", "Our DFT code, r²SCAN single point with band energies (60 atoms, 30 k-points, bands at 4 k-points): 24 s on 16 vCPUs (Intel Xeon).", "Our DFT code, r²SCAN DFPT Γ-point phonons, permittivity and Born charges with their ground state (60 atoms, 12 k-points, further k-points of its own for the field's response): 6.5 min on 16 vCPUs (Intel Xeon).", "pydefect, finite-size charge corrections, 26 runs: 2 to 4 s each on 4 vCPUs, summing to 67 s.", "Its runs, timed or not, include those on the perfect crystal, and any on an element, but not those behind its hull of competing phases."]}}